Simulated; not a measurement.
{"formula": "KCdSbSe3", "space_group": "P2_1/m", "property": "Mössbauer parameters", "of": {"nucleus": "121Sb"}, "method": {"name": "r²SCAN+rVV10", "program": "dft", "known_error": "In our tests its isomer shifts missed 16 measured ones by 0.5 mm/s on average, and its quadrupole couplings missed 83 measured ones of various elements, three of them Sb's, by 10% in the median."}, "notes": ["The parameters are for atoms at rest. Velocities are for the γ ray of 37.13 keV. The coupling is eQVzz, for the ground level's tabulated quadrupole moment Q of −543 mb (Stone, IAEA, INDC(NDS)-0833, 2021).", "The isomer shift is against InSb, from the density at the nucleus by a straight line that is fitted to the measured shifts of 16 sites. In our tests that line put InSb itself at +0.47 mm/s, and not at zero. How well it ranks similar crystals hasn't been tested.", "Spin–orbit coupling is left out, which can move the gradients at and beside Sb. In our tests it moved some heavy elements' by next to nothing, and Bi's in Bi₂Se₃ by over half.", "The remaining notes are on the crystal's structure and ground state.", "The gap in r²SCAN+rVV10 is typically 20 to 30% too narrow, by our tests."], "values": {"sites": {"Sb": {"isomer_shift_mm_per_s": -7.09, "quadrupole_coupling_mm_per_s": 6.82, "Vzz_1e21_V_per_m2": -15.6, "asymmetry": 0.01, "Vzz_axis": "towards a neighbouring Se"}}}, "structure": {"cell": {"a": 8.964, "b": 4.216, "c": 9.894, "beta": 103.39}, "sites": [["K", "2e", 0.1913, 0.25, 0.236], ["Cd", "2e", 0.0968, 0.25, 0.6116], ["Sb", "2e", 0.6643, 0.25, 0.1241], ["Se", "2e", 0.1222, 0.25, 0.8842], ["Se", "2e", 0.5634, 0.25, 0.8564], ["Se", "2e", 0.7868, 0.25, 0.4906]], "relaxed_in": "r²SCAN+rVV10", "starting_structure": "a calculated one from the Alexandria database"}, "ground_state": {"method": "r²SCAN+rVV10", "program": "dft", "energy_above_hull_meV_per_atom": 36, "magnetic_order": "none"}, "notes_on_the_results": {"notes": ["By Löwdin's projections, Sb's valence shell holds 1.92 s and 2.45 p electrons, of which the p orbital along the axis of Vzz holds 0.87 electrons, and the two across it 0.79 each on average. These counts move charge from anions to cations, so they compare only between sites with like neighbours, and to about 0.03 electron. In our tests an imbalance of under 0.2 electron followed the gradient poorly. In a few test crystals an s electron was worth about −19 mm/s of shift, and a p electron +1."]}, "run_times": {"this_property": ["r²SCAN+rVV10 single point with electric field gradients (12 atoms, 100 k-points): 12 s on 16 vCPUs (Intel Xeon).", "r²SCAN+rVV10 single point (12 atoms, 100 k-points): 22 s on 16 vCPUs (Intel Xeon).", "Together these used 9.1 vCPU-minutes."]}}